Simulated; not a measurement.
{"formula": "MnCrVO4", "space_group": "Imma", "property": "band gap and magnetic moments under pressure", "method": {"name": "r²SCAN+U (U = 1.7 eV on Mn, 1 eV on Cr and 1 eV on V), from cells of slightly less and more volume with the shape and atoms relaxed, at 0 K", "program": "dft", "known_error": "In our tests of r²SCAN on nine mostly stiff crystals without moments, the gap's dE/d ln V was on average 1.0 eV from the measured one and its dE/dP 7 meV per GPa, though a soft crystal's error per GPa can be many times that, and those tests say nothing of a magnet's slopes."}, "notes": ["The remaining notes are on the crystal's structure and ground state.", "In our tests on oxides, the gap in r²SCAN with a U missed measured ones by 0.5 eV on average, and was about as often too wide as too narrow.", "r²SCAN+U can choose the wrong magnetic order, or give one to a crystal that really has none."], "caution": "Some of these results are doubtful; see the notes after them.", "values": {"gap_slope_with_pressure_meV_per_GPa": -8.1, "gap_slope_with_log_volume_eV": 1.47, "least_direct_gap_slope_with_log_volume_eV": 0.98, "log_moment_slope_with_log_volume": 0.2, "hydrostatic_bulk_modulus_GPa": 183}, "structure": {"cell": {"a": 5.98, "b": 6.005, "c": 8.527}, "sites": [["Mn", "4e", 0, 0.25, 0.6256], ["Cr", "4a", 0, 0, 0], ["V", "4c", 0.25, 0.25, 0.25], ["O", "8h", 0, 0.0254, 0.235], ["O", "8i", 0.2211, 0.25, 0.0106]], "relaxed_in": "r²SCAN+U (U = 1.7 eV on Mn, 1 eV on Cr and 1 eV on V)", "starting_structure": "a guess, made by putting other elements into another crystal's structure, and relaxing or resizing it with learned potentials"}, "ground_state": {"method": "r²SCAN+U", "program": "dft", "energy_above_hull_meV_per_atom": 5, "band_gap_eV": 1.17, "magnetic_order": "ferrimagnetic", "kind_of_order_is_decided_in_this_method": false}, "notes_on_the_results": {"notes": ["With 2% less and more volume (steps of 0.02 in ln V), and the shape and atoms relaxed, in the same magnetic order, the pressure changes by +3.81 and −3.50 GPa, which is a bulk modulus of 183 GPa. Each 1% of volume changes a by 0.34%, b by 0.32% and c by 0.35%.", "The r²SCAN+U gap changes by −30 meV when squeezed and by +29 meV when stretched, so dE/d ln V is 1.47 eV and dE/dP is −8.1 meV per GPa.", "The least direct gap changes by −20 meV when squeezed and by +19 meV when stretched, so its dE/d ln V is 0.98 eV and its dE/dP is −5.4 meV per GPa.", "The integral of the spin density's size, which is 1.40 μB per atom, changes by −0.40% when squeezed and by +0.39% when stretched, so d ln m/d ln V is 0.20. The net moment doesn't change.", "Its elastic constants didn't settle whether the structure is mechanically stable, and these results are for it with its symmetry kept.", "A slope of under 1 eV in the volume is within the method's error, so even its sign is unsure.", "The remaining notes are on the crystal's structure and ground state.", "The magnetic order is undecided, since the lowest states are too close to rank with confidence."]}, "run_times": {"this_property": ["r²SCAN+U relaxation in a fixed cell, 7 runs (14 atoms, 240 k-points, spin-polarised): from 41 s (1 step) to 2.5 min (4 steps) on 16 vCPUs (AMD EPYC), summing to 8.4 min.", "r²SCAN+U single point with band energies, 3 runs (14 atoms, 240 k-points, bands at 73 k-points, spin-polarised): 24 to 37 s each on 16 vCPUs (AMD EPYC), summing to 86 s.", "Together these used 2.6 vCPU-hours."]}}